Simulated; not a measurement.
{"formula": "Cu2Sb2Se5", "space_group": "C2/m", "property": "optical response and colour of a metal", "method": {"name": "r²SCAN+rVV10", "program": "dft", "known_error": "In our tests on 21 metals, its reflectance near 633 nm missed the measured one by 4 percentage points in the median, but by 19 to 28 in copper, TiN and AuAl₂, and in an earlier test by 38 in VN."}, "notes": ["The spectrum is that of independent particles, without local fields or spin–orbit coupling. The free electrons' damping isn't calculated, but taken as 0.1 eV. The transitions between bands are smeared by 0.1 eV, and their lifetimes, which would smooth peaks and dips, are left out.", "A reflectance is a flat surface's at normal incidence, and the colour is that of its mirror reflection in daylight. They and ε are means over polarisations. The film is free-standing and has that mean ε, and the sunlight is AM1.5G. The sphere is far smaller than the wavelength, and a value for a range is a mean over photon energy.", "r²SCAN+rVV10 puts the filled d bands of Cu too high, so any transitions from them begin too low, in a true metal by some tenths of an eV. Local fields would change ε most for light polarised perpendicular to its layers.", "The lowest plasmon is taken as the first energy at which ε₁ rises through zero with an ε₂ under 2, or under 5 if that zero is sharp. The strongest peak of energy loss can lie far higher. Over 8 eV ε₁ often grazes zero, so the plasmon can be many eV wide, and another zero could have counted. Its energy hasn't been tested against measurement."], "values": {"unscreened_plasma_energy_of_free_electrons_eV": 2.42, "least_unscreened_plasma_energy_over_polarisations_eV": 1.74, "polarisation_of_plasmon_and_onset": "in the direction in which the crystal conducts best", "lowest_plasmon_eV": 17.23, "interband_onset_eV": null, "reflectance_percent": {"450 nm": 41, "550 nm": 41, "633 nm": 37, "650 nm": 36}, "permittivity_at_633_nm": {"ε1": 12, "ε2": 8.3}, "interband_ε2": {"0.5 eV": 26, "0.75 eV": 14, "1 eV": 8.0, "1.25 eV": 8.8, "1.5 eV": 6.6, "2 eV": 8.6, "3 eV": 14, "5 eV": 6.5}, "colour_CIELAB": {"L*": 70, "a*": -4, "b*": -2, "C*": 4}, "sunlight_absorbed_by_an_opaque_piece_percent": 60, "daylight_through_a_10_nm_film_percent": 33, "width_of_hyperbolic_range_eV": 0.0, "absorption_of_a_small_sphere_in_water_um2_per_um3": {"400 to 700 nm": 11, "700 to 1350 nm": 6.9}, "mean_interband_ε2_from_800_to_2500_nm": 11}, "structure": {"cell": {"a": 17.491, "b": 3.935, "c": 6.485, "beta": 98.25}, "sites": [["Cu", "4i", 0.1284, 0, 0.896], ["Sb", "4i", 0.4284, 0, 0.6652], ["Se", "2a", 0, 0, 0], ["Se", "4i", 0.1536, 0, 0.5474], ["Se", "4i", 0.3279, 0, 0.927]], "relaxed_in": "r²SCAN+rVV10", "starting_structure": "a calculated one from the Alexandria database"}, "ground_state": {"method": "r²SCAN+rVV10", "program": "dft", "energy_above_hull_meV_per_atom": 77, "magnetic_order": "none"}, "notes_on_the_results": {"notes": ["The free electrons' plasma energy is 2.42 eV (3.2 along b, 2.2 along c and 1.7 perpendicular to the bc plane). The plasmon is given for light polarised in the direction in which the crystal conducts best. That polarisation's ε₁ first rises through zero at 1.03 eV, but with an ε₂ of 7.6 that is too damped to count as a plasmon. The lowest zero that is sharp, or has little loss, is the plasmon at 17.23 eV.", "Up to 8 eV, the mean ε₂ of the transitions between bands has a local peak of 16 at 2.6 eV. For light polarised in the direction in which the crystal conducts best, the ε₂ of the transitions between bands is already over 1 at 0.3 eV, the lowest energy that is looked at, so no onset is given. A clear window, in which it stays under 1 just above the plasmon, is looked for only where the plasmon lies under 5 eV.", "At 633 nm, depending on the polarisation, the reflectance runs from 35 to 39%, a contrast of 4 points.", "Between 0.5 and 5 eV, a small sphere of it in water absorbs with its most prominent peak at 0.86 eV, where its cross-section for each volume is 8.4 μm² per μm³ and ε is 0.19 + 6.1i for the polarisation that absorbs most. By 5 eV that cross-section has risen further, to 67. The sphere's plasmon needs ε₁ near −3.5 and a small ε₂.", "From 3.07 eV to 8 eV, the highest that is looked at, ε₁ is negative for one polarisation and positive for another, and that is the widest of several such stretches. But to count as hyperbolic it has to be larger in size than ε₂ in both, and no such range is 0.05 eV wide. Within that stretch it comes nearest at 4.84 eV, where ε is −2.6 + 5.8i at 44° from c and 3.7 + 6.6i at 36° from a."]}, "run_times": {"this_property": ["r²SCAN+rVV10 single point with independent-particle optics (9 atoms, 288 k-points, 144-point k-mesh for the optics, 137 bands, k·p interpolation between the k-points): 34 s on 16 vCPUs (AMD EPYC)."]}}